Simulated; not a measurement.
{"formula": "Tl3LaSc2Te6", "space_group": "C2/m", "property": "electric field gradients and quadrupole couplings", "method": {"name": "r²SCAN+rVV10", "program": "dft", "known_error": "In our tests on 74 crystals, 83 quadrupole couplings of various elements lay typically 10% from the measured ones, and within 25% four times in five, though small ones can be far off."}, "notes": ["The gradients are for atoms at rest. Vzz is the tensor's principal value of largest size. A coupling is the size of eQVzz/h, for the isotope's tabulated quadrupole moment Q (Stone, IAEA, INDC(NDS)-0833, 2021). A site's number counts its element's sites in the structure's order.", "Spin–orbit coupling is left out, which can move the gradients at and beside Tl and Te. In our tests it moved some heavy elements' by next to nothing, and Bi's in Bi₂Se₃ by over half.", "We haven't compared a gradient at Tl1 and Tl2 with measurement, so the known error doesn't cover it.", "The remaining notes are on the crystal's structure and ground state.", "Without spin–orbit coupling, a narrow gap in r²SCAN+rVV10 of a compound of Sb, Te, Hg or Tl can be too wide as well as too narrow.", "With spin–orbit coupling a gap in r²SCAN+rVV10 is usually too narrow, so it needn't be nearer the real one than the gap without."], "caution": "Some of these results are doubtful; see the notes after them.", "values": {"sites": {"Tl1": {"Vzz_1e21_V_per_m2": -9.9, "asymmetry": 0.12}, "Tl2": {"Vzz_1e21_V_per_m2": 5.36, "asymmetry": 0.99}, "La": {"Vzz_1e21_V_per_m2": 2.15, "asymmetry": 0.8, "isotope": "139La", "quadrupole_coupling_size_MHz": 10.7, "highest_NQR_line_MHz": 2.14}, "Sc": {"Vzz_1e21_V_per_m2": -0.41, "asymmetry": 0.98, "isotope": "45Sc", "quadrupole_coupling_size_MHz": 2.17, "highest_NQR_line_MHz": 0.418}, "Te1": {"Vzz_1e21_V_per_m2": -5.35, "asymmetry": 0.5}, "Te2": {"Vzz_1e21_V_per_m2": -5.44, "asymmetry": 0.67}}}, "structure": {"cell": {"a": 7.577, "b": 13.078, "c": 8.418, "beta": 107.41}, "sites": [["Tl", "2a", 0, 0, 0], ["Tl", "4g", 0, 0.3424, 0], ["La", "2d", 0, 0.5, 0.5], ["Sc", "4h", 0, 0.1678, 0.5], ["Te", "4i", 0.211, 0, 0.7056], ["Te", "8j", 0.2499, 0.3215, 0.7138]], "relaxed_in": "r²SCAN+rVV10", "starting_structure": "a calculated one from the Alexandria database"}, "ground_state": {"method": "r²SCAN+rVV10", "program": "dft", "energy_above_hull_meV_per_atom": 15, "magnetic_order": "none"}, "notes_on_the_results": {"notes": ["Where the asymmetry is near 1, Vzz's sign and axis say little."]}, "run_times": {"this_property": ["r²SCAN+rVV10 single point with electric field gradients (12 atoms, 100 k-points): 15 s on 16 vCPUs (Intel Xeon)."]}}